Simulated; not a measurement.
{"property": "formation energy and charge levels of a defect in a 2D semiconductor or insulator", "host": "monolayer SnSe₂ (1T)", "formula": "SnSe2", "defect": "an adatom of Hf", "symbol": "Hf_ad", "series": ["Adatoms on monolayer SnSe₂, with what is put in changing", "Monolayers with Hf as an adatom, with the host changing"], "method": "Plane-wave PAW DFT in our DFT code, on a free-standing monolayer that repeats only in its plane, with no symmetry and no vibrations. r²SCAN+rVV10 made 114 rough relaxations in a cell of 36 sites at one k-point, from different sites, remade bonds, random moves and net spins, and from the lowest neutral shapes among 120 relaxations in a learned potential. The search had no starts from the learned potential PET-MAD. In 3,051 other cases its starts gave a neutral form over 0.1 eV (4% of a typical gap) below the other first starts' in 1.0%, and such a form of another defect in 2.4%. That test covered only neutral states. r²SCAN+rVV10 relaxed the lowest few at each charge in the main cell of 108 sites at Γ, and HSE06, which has no dispersion here, relaxed the lowest few of those, and each charge's shape at the next. r²SCAN+rVV10 also tried HSE06's lowest. rev-vdW-DF2 relaxed only r²SCAN+rVV10's lowest, or failing that HSE06's. Each of these three functionals has its own lattice, which is held. Forces were brought under 0.025 eV/Å. The charges from −2 to +2 were tried. The screened hybrid is a single point on HSE06's structure. It is r²SCAN with a share of exact exchange that follows the sheet's calculated screening, from 10% at short range to 100% at long range. Spin–orbit coupling is only in the values that name it, which are single points with any moment along the normal. Each listed charge's lowest state in the main cell was tested by our DFT code's search for lower electronic states. A charged cell is corrected to a lone defect by our own form of the dielectric-slab correction (after Komsa and others, Phys. Rev. X 4, 031044), with r²SCAN+rVV10's static polarisabilities and the far atoms' potentials.", "lab_check_and_known_error": "This kind missed its lab check for levels, sites and ionisation energies, and passed it for the type of doping. The levels were measured by tunnelling in Mo and W dichalcogenides on substrates, while these sheets are free, and are themselves uncertain by 0.1 to 0.35 eV. With spin–orbit shifts added, HSE06's one-electron levels missed 21 measured depths by 0.30 eV on average (14% of the gap, against a mark of 10%), mostly by being shallower, and ordered 87% of clearly different pairs rightly. Its charge transition levels missed 12 by 0.29 eV (15%), the screened hybrid's by 0.27 (14%), and both ordered only 55% rightly. HSE06 had the measured type of doping in 24 of 26 cases, and the site, shape or spin in 10 of 14, some of them measured on thicker crystals, and two hosts' ionisation energies missed by 3% on average. Before doubtful measurements were set aside those were 25 of 29, 10 of 15 and, for three hosts, 6%. No formation energy was checked against a measurement. In r²SCAN+rVV10, and mostly in Mo and W dichalcogenides, a cell about twice as large moved formation energies and levels by 0.02 eV on average (under 1% of the mean energy or gap), though a shallow carrier's can move by 0.2. In that functional VASP repeated 49 formation energies to 0.02 eV on average (0.7% of their mean size), and 99 levels to under 0.01 eV (0.3% of the gap). In 59 cases from across this kind, a search with three times the starts found an HSE06 state that was over 0.1 eV lower (4% of a typical gap) at 10 of 195 charges, by up to 0.85 eV, though at none in a Mo or W dichalcogenide.", "definitions": "A defect counts as named while its guests stay near their sites and no other atom leaves its own by most of a bond. Other defects of the same atoms, such as swaps, weren't searched in full. Charge transition levels are thermodynamic, between the lowest shapes and spins found at each charge, and include the weakly screened energy of charging a sheet in vacuum. Of the band gaps, only the screened hybrid's and G₀W₀'s have that energy too, so a level just beyond another method's edge (a negative depth) can be inside a free sheet's gap. The screened hybrid's depths can be a few tenths of an eV too large, as its gap is mostly wider than G₀W₀'s and lacks spin–orbit coupling. A substrate or a dielectric would narrow the gap, and make donors and acceptors shallower. A carrier spreads over the cell if its mean weight on the outer half of the atoms is over 60% of that on all. A charge that is only such a carrier isn't counted, and a method that doesn't hold a charge has no value for its levels. A defect that is positive at mid-gap acts as a donor, and one that is negative as an acceptor, while a neutral one may still be a deep trap. There two charges are given where a level lies within 0.1 eV, and a neutral defect's spread carrier counts as given up. The screening length is 2π times the in-plane polarisability. One-electron levels are Kohn–Sham eigenvalues above that method's valence band, aligned by the far atoms with no charge correction. They're among the ten bands on either side of the last filled one, less those that spread over the cell. Without spin or spin–orbit coupling each holds two electrons. HSE06's solid reservoirs have r²SCAN+rVV10's cells, which are scaled to its own minimum unless they hold layers, chains or molecules. In a limit that is rich in one of the host's elements, the monolayer sets the other's, and no further compound is considered. A method in which the monolayer is unstable against its elements has no such limits. Heights count from the bent sheet, and nearest atoms are in Å from the defect's middle, with z along the normal. Moments are Hirshfeld's. A small v is a vacancy.", "notes": ["In HSE06 and r²SCAN+rVV10 neutral Hf_ad is metastable, since the same atoms are lower as another defect, which is described at the end. No barrier between them was calculated, and no other neutral value is of that form.", "Hf_ad(0) has another spin within 0.05 eV in HSE06, so its spin is undecided.", "At the charge -1, HSE06 didn't hold a further electron at the defect.", "At the charge -2, HSE06 didn't hold a further electron at the defect."], "host_values": {"lattice_constants_Å": {"HSE06": [3.823], "r²SCAN+rVV10": [3.815], "rev-vdW-DF2": [3.848]}, "bonds_in_HSE06_Å": {"Sn–Se": [2.7]}, "band_gap_eV": {"HSE06": 1.52, "screened hybrid": 2.36, "r²SCAN+rVV10": 1.1, "rev-vdW-DF2": 0.71, "r²SCAN+rVV10 with spin–orbit coupling": 1.08, "G₀W₀ from r²SCAN, on HSE06's structure": 2.19}, "valence_band_from_the_vacuum_eV": {"HSE06": -6.58, "screened hybrid": -7.05, "r²SCAN+rVV10": -6.34, "rev-vdW-DF2": -6.17, "r²SCAN+rVV10 with spin–orbit coupling": -6.29}, "static_screening_length_in_r²SCAN+rVV10_Å": 57.8, "carriers_trapped_by_the_perfect_sheet": {"about": "In the same cells and methods, the sheet with no defect was searched for a pair of holes or of electrons that traps itself, from joined atoms and broken bonds, and in HSE06 for a single carrier, from a few distortions. A positive depth means that they are lower trapped than in the band, and a negative one that the state is metastable. No barrier to trapping was calculated, and none of this was checked against a measurement.", "states": [{"carriers": "two holes", "structure_in_HSE06": "Of the host's atoms, these have drawn together: Se–Se from 3.82 to 2.39 Å. Of the host's atoms, these have drawn apart: Se–Sn from 2.70 to 3.85 Å (×2). The sheet bends by 0.2 Å across the cell.", "transition": "(+2/0)", "above_the_valence_band_eV": {"HSE06": -0.08, "screened hybrid": 0.24, "r²SCAN+rVV10": -0.44}}]}, "formation_energy_eV_per_formula_unit": {"HSE06": -1.22, "r²SCAN+rVV10": -1.11, "rev-vdW-DF2": -0.81}}, "formation_energy_when_neutral_eV": {"caution": "Some of these results are doubtful; see the notes after them.", "from hcp Hf": {"HSE06": -0.59, "r²SCAN+rVV10": -0.65, "rev-vdW-DF2": -1.13}, "notes_on_the_results": {"caution": ["A carrier spreads over the cell, so this value depends on the cell's size. In r²SCAN+rVV10 it moves by +0.42 eV from Γ to the zone's boundary. At the charge 0 the adatom has sunk in and pushed the atom under it towards the other face, nearly as a split interstitial, so this isn't a plain adatom's value. At the charge 0 the same atoms were 0.6 eV lower as another defect, in HSE06, which isn't counted."]}}, "energy_released_as_the_free_neutral_atom_joins_the_sheet_eV": {"HSE06": 6.7, "r²SCAN+rVV10": 7.33, "rev-vdW-DF2": 7.61}, "charge_with_the_Fermi_level_at_mid_gap": {"HSE06": "+1", "screened hybrid": "+1", "r²SCAN+rVV10": "+1", "rev-vdW-DF2": "+1"}, "charges_stable_within_the_gap": {"HSE06": [2, 1, 0], "screened hybrid": [2, 1, 0]}, "charge_transition_levels": [{"transition": "(+2/+1)", "caution": "Some of these results are doubtful; see the notes after them.", "from_the_vacuum_eV": {"HSE06": -6.0, "screened hybrid": -6.03, "r²SCAN+rVV10": -6.15, "rev-vdW-DF2": -6.34, "r²SCAN+rVV10 with spin–orbit coupling": -6.14}, "above_the_valence_band_eV": {"HSE06": 0.58, "screened hybrid": 1.02, "r²SCAN+rVV10": 0.19, "rev-vdW-DF2": -0.17, "r²SCAN+rVV10 with spin–orbit coupling": 0.16}, "below_the_conduction_band_eV": {"HSE06": 0.94, "screened hybrid": 1.34, "r²SCAN+rVV10": 0.91, "rev-vdW-DF2": 0.88, "r²SCAN+rVV10 with spin–orbit coupling": 0.92}, "notes_on_the_results": {"caution": ["A carrier spreads over the cell, so this is a shallow, band-like level whose depth is mostly set by the cell's size, above all in the screened hybrid. In r²SCAN+rVV10 it moves by +0.16 eV from Γ to the zone's boundary. At the charges +2 and +1 the adatom has sunk in and pushed the atom under it towards the other face, nearly as a split interstitial, so this isn't a plain adatom's value."]}}, {"transition": "(+1/0)", "caution": "Some of these results are doubtful; see the notes after them.", "from_the_vacuum_eV": {"HSE06": -5.52, "screened hybrid": -5.54, "r²SCAN+rVV10": -5.65, "rev-vdW-DF2": -5.86, "r²SCAN+rVV10 with spin–orbit coupling": -5.64}, "above_the_valence_band_eV": {"HSE06": 1.06, "screened hybrid": 1.51, "r²SCAN+rVV10": 0.68, "rev-vdW-DF2": 0.32, "r²SCAN+rVV10 with spin–orbit coupling": 0.66}, "below_the_conduction_band_eV": {"HSE06": 0.46, "screened hybrid": 0.85, "r²SCAN+rVV10": 0.42, "rev-vdW-DF2": 0.4, "r²SCAN+rVV10 with spin–orbit coupling": 0.42}, "notes_on_the_results": {"caution": ["A carrier spreads over the cell, so this is a shallow, band-like level whose depth is mostly set by the cell's size, above all in the screened hybrid. In r²SCAN+rVV10 it moves by +0.21 eV from Γ to the zone's boundary. At the charges +1 and 0 the adatom has sunk in and pushed the atom under it towards the other face, nearly as a split interstitial, so this isn't a plain adatom's value. At the charge 0 the same atoms were 0.6 eV lower as another defect, in HSE06, which isn't counted."]}}], "agreement_of_the_methods": "HSE06, r²SCAN+rVV10 and rev-vdW-DF2 agree on the sign of the formation energy from the elements, and span 0.54 eV, or 48% of the largest. HSE06, screened hybrid, r²SCAN+rVV10 and rev-vdW-DF2 agree on its charge at mid-gap. From the vacuum, the 4 functionals' (+2/+1) levels span 0.34 eV, or 22% of HSE06's gap. From the vacuum, the 4 functionals' (+1/0) levels span 0.34 eV, or 22% of HSE06's gap.", "states": [{"charge": 2, "method": "HSE06", "net_spin_μB": 0, "structure": "One Hf lies 0.66 Å beyond the sheet's outer plane of atoms, in line with a site of Sn along the normal, with 3 Se at 2.50 Å and 1 Sn at 2.79 Å. Of the host's atoms, these have drawn apart: Se–Sn from 2.70 to 3.46 Å (×3).", "Bader_charges_e": ["Hf +1.84"], "one_electron_levels_in_the_gap_eV": {"HSE06": [], "r²SCAN+rVV10 with spin–orbit coupling": []}, "charge_correction_eV": 2.36, "nearest_atoms": ["Hf 0.00 0.00 2.23", "Se 0.00 2.47 1.86", "Se 2.14 -1.24 1.86", "Se -2.14 -1.24 1.86", "Sn 0.00 0.00 -0.57"]}, {"charge": 1, "method": "HSE06", "net_spin_μB": 1, "structure": "One Hf lies 0.62 Å beyond the sheet's outer plane of atoms, in line with a site of Sn along the normal, with 3 Se at 2.50 Å and 1 Sn at 2.79 Å. Of the host's atoms, these have drawn apart: Se–Sn from 2.70 to 3.49 Å and Se–Sn from 2.70 to 3.50 Å (×2).", "Bader_charges_e": ["Hf +1.83"], "electrons_spread_over_the_cell": 1, "one_electron_levels_in_the_gap_eV": {"HSE06": [], "r²SCAN+rVV10 with spin–orbit coupling": []}, "charge_correction_eV": 0.65, "nearest_atoms": ["Hf 0.00 0.00 2.19", "Se 2.15 -1.23 1.86", "Se 0.03 2.48 1.89", "Se -2.14 -1.26 1.87", "Sn 0.00 0.01 -0.60"]}, {"charge": 0, "method": "HSE06", "net_spin_μB": 0, "structure": "One Hf lies 0.58 Å beyond the sheet's outer plane of atoms, in line with a site of Sn along the normal, with 3 Se at 2.49 Å and 1 Sn at 2.79 Å. Of the host's atoms, these have drawn apart: Se–Sn from 2.70 to 3.53 Å and Se–Sn from 2.70 to 3.54 Å (×2).", "Bader_charges_e": ["Hf +1.82"], "electrons_spread_over_the_cell": 2, "one_electron_levels_in_the_gap_eV": {"HSE06": [], "r²SCAN+rVV10 with spin–orbit coupling": []}, "nearest_atoms": ["Hf 0.00 0.00 2.13", "Se -2.12 -1.28 1.86", "Se 2.12 -1.28 1.87", "Se 0.00 2.49 1.85", "Sn 0.00 0.01 -0.66"], "next_states_found": [{"higher_by_eV": {"HSE06": 0.04}, "net_spin_μB": 2, "structure": "One Hf lies 0.59 Å beyond the sheet's outer plane of atoms, in line with a site of Sn along the normal, with 3 Se at 2.49 Å and 1 Sn at 2.79 Å. Of the host's atoms, these have drawn apart: Se–Sn from 2.70 to 3.53 Å and Se–Sn from 2.70 to 3.54 Å (×2)."}]}], "lowest_neutral_shapes_of_the_search": [{"method": "r²SCAN+rVV10, roughly, in the small cell", "above_the_lowest_eV": 0.0, "net_spin_μB": 0, "structure": "One Hf lies 0.54 Å beyond the sheet's outer plane of atoms, in line with a site of Sn along the normal, with 3 Se at 2.46 and 2.50 (×2) Å and 1 Sn at 2.80 Å. Of the host's atoms, these have drawn apart: Se–Sn from 2.71 to 3.57 Å, Se–Sn from 2.71 to 3.59 Å and Se–Sn from 2.71 to 3.70 Å."}, {"method": "r²SCAN+rVV10, roughly, in the small cell", "above_the_lowest_eV": 0.03, "net_spin_μB": 0, "structure": "One Hf lies 0.61 Å beyond the sheet's outer plane of atoms, in line with a site of Sn along the normal, with 3 Se at 2.45, 2.48 and 2.53 Å and 1 Sn at 2.79 Å. Of the host's atoms, these have drawn apart: Se–Sn from 2.71 to 3.47 Å, Se–Sn from 2.71 to 3.55 Å and Se–Sn from 2.71 to 3.57 Å."}, {"method": "r²SCAN+rVV10, roughly, in the small cell", "above_the_lowest_eV": 0.12, "net_spin_μB": 0, "structure": "One Se lies 0.29 Å inwards and 1.30 Å sideways from a site of Se, with 2 Sn at 2.65 Å and 1 Hf at 2.73 Å. From it, that site's other neighbours are 1 Sn at 3.59 Å. One Hf lies 0.30 Å beyond the sheet's outer plane of atoms, in a hollow, with 4 Se at 2.49, 2.51, 2.62 and 2.73 Å and 1 Sn at 2.82 Å. Of the host's atoms, these have drawn apart: Se–Sn from 2.71 to 3.56 Å, Se–Sn from 2.71 to 3.99 Å, Se–Sn from 2.71 to 4.01 Å, Se–Sn from 2.71 to 4.22 Å and Se–Sn from 2.71 to 4.24 Å. The sheet bends by 0.2 Å across the cell."}, {"method": "r²SCAN+rVV10, roughly, in the small cell", "above_the_lowest_eV": 1.81, "net_spin_μB": 2, "structure": "One Hf lies 1.48 Å beyond the sheet's outer plane of atoms, in line with a site of Se on the sheet's far side along the normal, with 3 Se at 2.47 Å and 2 Sn at 3.74 Å. Of the host's atoms, these have drawn apart: Se–Sn from 2.71 to 3.38 Å and Se–Sn from 2.71 to 3.39 Å."}], "the_same_neutral_atoms_as_another_defect": {"lower_by_eV": {"HSE06": 0.55, "r²SCAN+rVV10": 0.3}, "method": "HSE06", "net_spin_μB": 0, "structure": "One Hf lies 1.07 Å from the sheet's middle plane, in line with a site of Se on the sheet's far side along the normal, with 4 Se at 2.55, 2.59 and 2.62 (×2) Å and 3 Sn at 2.83 (×2) and 3.07 Å. Of the host's atoms, these have drawn apart: Se–Sn from 2.70 to 3.17 Å (×2), Se–Sn from 2.70 to 3.35 Å (×2), Se–Sn from 2.70 to 3.44 Å and Se–Sn from 2.70 to 3.45 Å. The sheet bends by 0.2 Å across the cell."}, "run_times": ["r²SCAN+rVV10 single point in our DFT code (36 atoms): 18 s on 4 vCPUs (AMD EPYC).", "r²SCAN+rVV10 rough relaxations of the search, up to eight in turn, in our DFT code, 19 runs (37 atoms): 94 to 3,990 s each on 4 vCPUs (AMD EPYC 9755).", "relaxations with a learned potential, and not DFT (37 atoms): 8 s on one shared H100.", "r²SCAN+rVV10 single point in our DFT code, 5 runs (108 to 109 atoms): 45 to 254 s each on 16 vCPUs (AMD EPYC, AMD EPYC 9755, Intel Xeon Platinum 8488C).", "r²SCAN+rVV10 relaxation in our DFT code, 13 runs (109 atoms): 171 to 458 s each on 16 vCPUs (AMD EPYC 9755, Intel Xeon 6975P-C, Intel Xeon Platinum 8375C, Intel Xeon Platinum 8488C).", "HSE06 single point in our DFT code (108 atoms): 14 s on one H200.", "HSE06 relaxation in our DFT code, 8 runs (109 atoms): 15 to 36 s each on one H100.", "r²SCAN+rVV10 search for a lower electronic state in our DFT code, 4 runs (109 atoms): 425 to 456 s each on 16 vCPUs (AMD EPYC 9755).", "HSE06 search for a lower electronic state in our DFT code, 4 runs (109 atoms): 38 to 53 s each on one H100.", "screened hybrid single point in our DFT code (108 atoms): 36 s on one H200.", "screened hybrid single point with a search for a lower electronic state in our DFT code, 3 runs (109 atoms): 56 to 121 s each on one H100.", "rev-vdW-DF2 single point in our DFT code (108 atoms): 47 s on 16 vCPUs (AMD EPYC).", "rev-vdW-DF2 relaxation with a search for a lower electronic state in our DFT code, 3 runs (109 atoms): 168 to 259 s each on 16 vCPUs (AMD EPYC 9755, Intel Xeon 6975P-C).", "r²SCAN+rVV10 spin–orbit single point in our DFT code (108 atoms): 14 s on one H200.", "r²SCAN+rVV10 spin–orbit single point with a search for a lower electronic state in our DFT code, 3 runs (109 atoms): 23 to 37 s each on one H100."]}